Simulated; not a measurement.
{"formula": "Sc3GaO6", "space_group": "Cmc2_1", "property": "large polarons", "method": {"name": "r²SCAN, by Fröhlich's model and Feynman's solution of it, from the band masses, the Born charges and the vibrations at Γ", "program": "dft", "known_error": "In our tests on six simple semiconductors and halides, the electrons' coupling lay within 20% of the value that follows from measurements in five (listed by Devreese, arXiv:cond-mat/0004497) and was half of it in CuCl (whose measured phonon we took from memory), and holes, edges of d or f bands and compounds of Pb, Bi or Po weren't tested."}, "notes": ["Masses are in electron masses, at the polar phonons' energy from each band edge, and α is the Fröhlich coupling. The model leaves out short-range forces, which can trap a carrier whatever its α.", "Here k is in the reciprocal vectors of the cell that is given.", "The remaining notes are on the crystal's structure and ground state.", "The gap in r²SCAN is typically 20 to 30% too narrow, by our tests."], "caution": "Some of these results are doubtful; see the notes after them.", "structure": {"cell": {"a": 8.285, "b": 10.42, "c": 5.117}, "sites": [["Sc", "4a", 0, 0.0995, 0], ["Sc", "8b", 0.1929, 0.3967, 0.0573], ["Ga", "4a", 0, 0.3038, 0.5798], ["O", "4a", 0, 0.2844, 0.227], ["O", "4a", 0, 0.4625, 0.7453], ["O", "8b", 0.1617, 0.0236, 0.2779], ["O", "8b", 0.1639, 0.2288, 0.7737]], "relaxed_in": "r²SCAN", "starting_structure": "a calculated one from the Alexandria database"}, "values": {"electron_frohlich_coupling": null, "electron_polaron_binding_meV": null, "electron_polaron_mass_m_e": null, "hole_frohlich_coupling": 2.93, "hole_polaron_binding_meV": 238, "hole_polaron_mass_m_e": 3.2, "mean_longitudinal_polar_phonon_meV": 78}, "ground_state": {"method": "r²SCAN", "program": "dft", "energy_above_hull_meV_per_atom": 61, "magnetic_order": "none"}, "notes_on_the_results": {"notes": ["ε∞ is 4.38 and ε₀ is 16.9, and 1/ε∞ − 1/ε₀, as a mean over directions, is 0.169. The longitudinal polar modes that screen most lie between 69 and 92 meV.", "Electrons, at a point near k = (0, 0, 0.47): the conductivity mass is 6.6, and α uses ⟨√m⟩² = 7.7, over 2 bands. Summed over the polar modes, α is 6.26, and with a mean phonon of 78 meV the length √(ħ/2mω) is 2.5 Å. The polaron is bound by 552 meV, and its mass is 540. With the band's anisotropy, the coupling is taken to add to the polaron's mass as α = 9.45 would in a round band. The bands' mixing, which is left out, would make the polaron heavier. By direction and band, the masses run from about 1.0 to 39 or more, so one mass stands for them only roughly. The polaron's binding and mass are unsure, since so strongly coupled a carrier may well trap itself and hop, which a large polaron's model doesn't describe. None of these numbers for the electrons counts as a value, since in r²SCAN another valley at a point near k = (0, 1, 0.35), or a flat stretch of the band, lies within 0.05 eV of their edge, and the model leaves that out.", "Holes, at the zone-boundary point k = (0, 1, 0): the conductivity mass is 1.3, and α uses ⟨√m⟩² = 1.7. Summed over the polar modes, α is 2.93, and with a mean phonon of 78 meV the length √(ħ/2mω) is 5.4 Å. The polaron is bound by 238 meV, and its mass is 3.2. With the band's anisotropy, the coupling is taken to add to the polaron's mass as α = 3.84 would in a round band. By direction and band, the masses run from about 0.59 to 4.0 or more, so one mass stands for them only roughly. So heavy a carrier, with so short a length, may really be a small polaron, which this model doesn't describe.", "The remaining notes are on the crystal's structure and ground state.", "Another structure of this formula, one from Alexandria in space group R-3, lies 50 meV per atom below the crystal."]}, "run_times": {"this_property": ["r²SCAN DFPT Γ-point phonons, permittivity and Born charges with their ground state (20 atoms, 48 k-points, further k-points of its own for the field's response): 41 s on 16 vCPUs (AMD EPYC).", "r²SCAN single point with band energies, 2 runs (20 atoms, 48 k-points): 10 s (bands at 56 k-points) and 14 s (bands at 106 k-points) on 16 vCPUs (AMD EPYC).", "r²SCAN single point with band energies, 3 runs (20 atoms, 48 k-points): from 13 s (bands at 1 k-point) to 14 s (bands at 7 k-points) on 4 vCPUs (AMD EPYC), summing to 41 s.", "Together these used 20 vCPU-minutes."]}}